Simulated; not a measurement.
{"formula": "RbTiBr3", "space_group": "P-1", "property": "phonon spectrum", "method": {"name": "harmonic phonons by finite displacements in r²SCAN+U+rVV10", "program": "The DFT code for the forces and phonopy 4.13 for the interpolation, with our own scripts for the force constants and sums", "known_error": "In our tests of r²SCAN on magnetic insulators, mostly with a U, the highest optical frequency at Γ, without any longitudinal shift, was typically 1% from the measured one and at worst 35% (17 crystals), and the entropy, which lacks the spins' part, up to 22% too low (4)."}, "notes": ["The force constants are from frozen waves at 8 distinct wavevectors, on a superlattice that is at least 12 Å across.", "In its magnetic state the force constants repeat in a cell 2 times the primitive one, in which modes are counted.", "The LO–TO splitting is from Born charges and ε∞ found by perturbation theory with PBEsol+U, on the crystal as relaxed in PBEsol+U, with a U of 4 eV on Ti, so the longitudinal modes and the highest frequency are less sure than the rest.", "The modes are counted in a larger cell than the crystal's primitive one, and each wave holds several of the crystal's own. So Γ, the zone's boundary and a wave that doubles the cell are here the larger cell's, and no frequency counts as the crystal's value at one of those.", "The sums over the modes are given whether or not the crystal survives to each temperature, and leave out anharmonicity, thermal expansion and the spins' part.", "An instability between the calculated wavevectors could be missed, as could a weak one to a uniform strain.", "The Debye temperature is that of a Debye spectrum with the same mean frequency, and can lie far from the usual one, which rests on the sound waves.", "Wavevectors q are in the reciprocal axes of the conventional cell.", "The remaining notes are on the crystal's structure and ground state.", "In our tests on five chlorides and bromides, the gap in r²SCAN with a U was up to 1.5 eV too narrow.", "r²SCAN+U+rVV10 can choose the wrong magnetic order, or give one to a crystal that really has none.", "With a U, an order of the d orbitals can distort a crystal far more than it really does."], "caution": "Some of these results are doubtful; see the notes after them.", "values": {"has_imaginary_modes": null, "highest_frequency_cm-1": 257, "dispersion_in_the_larger_cell_cm-1": {"(ζ, 0, 0)": {"ζ = 0": [0, 0, 0, 9, 13, 29, 31, 36, 37, 40, 44, 48, 50, 53, 57, 57, 59, 62, 64, 66, 71, 73, 75, 75, 78, 80, 87, 90, 91, 91, 92, 93, 93, 94, 96, 97, 99, 99, 113, 121, 132, 132, 133, 134, 136, 147, 160, 167, 198, 198, 199, 199, 211, 239, 239, 240, 243, 243, 253, 257], "ζ = 1/4*": [10, 12, 26, 29, 32, 34, 37, 38, 40, 43, 46, 48, 48, 52, 53, 53, 58, 62, 62, 62, 64, 66, 66, 68, 70, 71, 89, 93, 94, 95, 95, 96, 96, 98, 101, 104, 105, 107, 107, 107, 127, 129, 130, 138, 139, 143, 156, 164, 204, 204, 204, 205, 221, 234, 235, 235, 239, 243, 249, 251], "ζ = 1/2": [26, 27, 29, 30, 31, 36, 42, 42, 42, 42, 49, 50, 50, 50, 51, 53, 53, 55, 61, 61, 62, 63, 63, 66, 76, 78, 81, 81, 93, 94, 96, 98, 98, 99, 100, 101, 114, 114, 118, 118, 119, 119, 123, 123, 148, 148, 155, 155, 212, 212, 213, 213, 226, 226, 226, 228, 237, 238, 247, 247]}, "(0, ζ, 0)": {"ζ = 0": [0, 0, 0, 9, 13, 29, 31, 36, 37, 38, 40, 48, 50, 57, 57, 59, 62, 64, 65, 66, 71, 75, 75, 75, 78, 80, 87, 90, 91, 91, 92, 93, 93, 96, 96, 97, 99, 99, 113, 121, 132, 132, 133, 134, 136, 147, 160, 167, 198, 198, 199, 199, 211, 211, 240, 240, 243, 252, 255, 257], "ζ = 1/8*": [3, 8, 11, 18, 19, 26, 30, 36, 37, 38, 39, 48, 50, 51, 58, 58, 61, 64, 65, 69, 70, 75, 76, 76, 78, 79, 88, 90, 91, 91, 92, 92, 94, 96, 96, 96, 99, 99, 113, 119, 132, 133, 134, 135, 136, 145, 161, 166, 198, 198, 199, 199, 211, 211, 240, 240, 245, 251, 256, 257], "ζ = 1/4": [5, 6, 20, 20, 26, 26, 36, 36, 37, 37, 39, 39, 49, 49, 59, 59, 61, 61, 67, 67, 73, 73, 77, 77, 77, 77, 90, 90, 91, 91, 92, 92, 95, 95, 96, 96, 99, 99, 116, 116, 132, 132, 135, 135, 141, 141, 163, 163, 198, 198, 199, 199, 211, 211, 240, 240, 248, 248, 256, 256]}, "(0, 0, ζ)": {"ζ = 0": [0, 0, 0, 9, 13, 29, 31, 36, 37, 39, 40, 48, 50, 57, 57, 59, 60, 62, 64, 66, 71, 75, 75, 78, 78, 80, 87, 90, 91, 91, 92, 93, 93, 95, 96, 98, 99, 99, 113, 121, 132, 132, 133, 134, 136, 147, 160, 167, 198, 198, 199, 199, 211, 211, 239, 240, 243, 253, 255, 257], "ζ = 1/4*": [10, 15, 19, 25, 32, 35, 37, 37, 38, 40, 40, 48, 49, 51, 57, 59, 60, 61, 65, 66, 71, 75, 75, 75, 79, 80, 88, 90, 91, 91, 92, 92, 93, 94, 96, 97, 100, 100, 113, 116, 132, 132, 133, 137, 142, 144, 159, 163, 198, 198, 199, 199, 211, 211, 239, 242, 247, 250, 253, 255], "ζ = 1/2": [14, 20, 28, 29, 31, 34, 37, 38, 40, 40, 47, 52, 52, 54, 58, 58, 59, 62, 69, 69, 71, 71, 72, 73, 82, 82, 86, 87, 90, 90, 91, 92, 92, 92, 97, 98, 100, 100, 114, 115, 131, 132, 132, 133, 148, 149, 160, 160, 198, 198, 199, 199, 210, 210, 239, 239, 245, 246, 256, 256]}}, "density_of_states": {"bin_width_cm-1": 20, "percent_of_modes": [1, 11, 17, 14, 16, 8, 7, 5, 1, 2, 6, 6, 6]}, "mean_frequency_cm-1": 109, "mean_frequency_by_element_cm-1": {"Rb": 51, "Ti": 194, "Br": 99}, "debye_temperature_of_the_mean_frequency_K": 208, "widest_gap_cm-1": 31, "branch_groups": [{"branches": 48, "range_cm-1": [0, 167], "kinetic_energy_percent": {"Br": 70, "Rb": 25}}, {"branches": 12, "range_cm-1": [198, 257], "kinetic_energy_percent": {"Ti": 79, "Br": 21}}], "zero_point_energy_meV_per_atom": 20.2, "vibrational_free_energy_meV_per_atom": {"50 K": 18, "100 K": 10, "200 K": -22, "298 K": -64, "600 K": -240, "1000 K": -533}, "vibrational_entropy_J_per_K_mol_atoms": {"50 K": 10.3, "100 K": 21.9, "200 K": 37.1, "298 K": 46.6, "600 K": 63.7, "1000 K": 76.4}, "isochoric_heat_capacity_J_per_K_mol_atoms": {"50 K": 13.5, "100 K": 19.9, "200 K": 23.3, "298 K": 24.2, "600 K": 24.7, "1000 K": 24.9}, "isochoric_specific_heat_at_298_K_J_per_g_K": 0.324, "mean_on_site_force_constant_N_per_m": {"Rb": 15, "Ti": 118, "Br": 59}, "rms_displacement_along_one_axis_at_298_K_Å": null, "rms_displacement_along_one_axis_at_0_K_Å": null, "rms_displacement_by_axis_at_298_K_Å": null}, "structure": {"cell": {"a": 6.451, "b": 7.447, "c": 7.452, "alpha": 60.03, "beta": 84.05, "gamma": 85.25}, "sites": [["Rb", "2i", 0.2453, 0.3397, 0.3326], ["Ti", "1a", 0, 0, 0], ["Ti", "1d", 0.5, 0, 0], ["Br", "2i", 0.222, 0.8349, 0.3359], ["Br", "2i", 0.237, 0.3357, 0.8322], ["Br", "2i", 0.2905, 0.8312, 0.8318]], "relaxed_in": "r²SCAN+U+rVV10 (U = 1.4 eV on Ti)", "starting_structure": "a calculated one from the Materials Project"}, "ground_state": {"method": "r²SCAN+U+rVV10", "program": "dft", "energy_above_hull_meV_per_atom": 0, "magnetic_order": "antiferromagnetic"}, "notes_on_the_results": {"notes": ["The mode of 5 cm⁻¹ at q = (0, 1/4, 0) is within the calculation's noise of zero, and so might be imaginary.", "At Γ the optical modes are at 9, 13, 29, 31, 36, 37, 38, 40, 48, 50, 53, 57, 57, 59, 62, 64, 66, 66, 71, 75, 75, 78, 80, 87, 89, 91, 91, 92, 93, 93, 94, 96, 97, 99, 99, 113, 121, 132, 132, 133, 134, 136, 147, 160, 167, 198, 198, 199, 199, 211, 211, 239, 240, 240, 243, 253 and 257 cm⁻¹. That is without the field of a longitudinal wave, which raises no mode above the highest.", "On the zone's boundary, where a wave doubles the cell, the lowest mode at each point is 5 cm⁻¹ at q = (0, 1/4, 0), 14 cm⁻¹ at q = (0, 0, 1/2), 18 cm⁻¹ at q = (0, 1/4, 1/2), 26 cm⁻¹ at q = (1/2, 0, 0), 27 cm⁻¹ at q = (1/2, 1/4, 0), 30 cm⁻¹ at q = (1/2, 1/2, 1/2) and 31 cm⁻¹ at q = (1/2, 1/4, 1/2). The softest has 70% of its kinetic energy on Br, 16% on Rb and 14% on Ti, and moves the atoms mostly along a.", "A mode at Γ or on the zone's boundary is too soft, beside the calculation's noise, to be sure of its frequency or that it's real, so the displacements are unsettled and may be far off, and the sums at 50 to 200 K are less sure than the rest.", "The forces are those of its calculated antiferromagnetic order at 0 K.", "Its d or f orbitals are ordered, and how its modes split depends on which of their states the search found.", "The dispersion's lines are in the reciprocal axes of the conventional cell, and run from Γ up to the wave that doubles the cell in which modes are counted, so each point also has the modes that are folded onto it. A point with * is interpolated, which is least sure for the lowest branches, and can make a real mode imaginary. At ζ = 0 the longitudinal modes have their shift for that direction.", "The remaining notes are on the crystal's structure and ground state.", "The crystal's relaxation began in space group P6_3/mmc with 10 atoms in the primitive cell, and didn't keep that symmetry."]}, "run_times": {"this_property": ["r²SCAN+U+rVV10 single point, 296 runs (spin-polarised): from 43 s (20 atoms, 48 k-points) to 7.0 min (40 atoms, 24 k-points) on 16 vCPUs, summing to 12 h.", "PBEsol+U single point, 4 runs (20 atoms, spin-polarised): from 16 s (12 k-points, light settings) to 53 s (18 k-points) on 4 vCPUs (AMD EPYC), summing to 1.9 min.", "PBEsol+U single point (20 atoms, 72 k-points, spin-polarised): 51 s on 16 vCPUs (AMD EPYC).", "PBEsol+U search for the lowest filling of the orbitals, 2 runs (20 atoms, 4 k-points, spin-polarised, light settings): 32 to 89 s each on 4 vCPUs (AMD EPYC).", "PBEsol+U relaxation (20 atoms, 18 k-points, spin-polarised, 6 steps): 27 s on 16 vCPUs (AMD EPYC).", "PBEsol+U single point with band energies, 2 runs (20 atoms, 72 k-points, spin-polarised): 31 s (bands at 37 k-points) and 45 s (bands at 72 k-points) on 16 vCPUs (AMD EPYC).", "PBEsol+U DFPT permittivity and Born charges with their ground state (20 atoms, 18 k-points, further k-points of its own for the field's response, spin-polarised): 2.7 min on 16 vCPUs (AMD EPYC).", "phonopy, phonon spectrum and thermal properties from given force constants (20 atoms): 6 s on 4 vCPUs (AMD EPYC).", "phonopy, phonon density of states from given force constants (20 atoms): 3 s on 4 vCPUs (AMD EPYC).", "phonopy, phonon dispersion from given force constants (20 atoms): 2 s on 4 vCPUs (AMD EPYC).", "Together these used 198 vCPU-hours."]}}